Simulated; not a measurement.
{"formula": "LiAgCuCl4", "space_group": "Imma", "property": "magnetic ground state among collinear orders", "method": {"name": "r²SCAN", "program": "dft", "known_error": "On insulators without a U in our tests, it told rightly whether a magnet has a net moment or is an antiferromagnet in 124 of 135, missed measured ordered moments by 0.4 μB on average, and gave an order to 9 of 22 that really have none. Its competing phases and elements may have used any of our builds. Put on one zero, their energies agreed within 0.13 meV per atom in nine of ten, but about one magnetic run in fifty ended in another state."}, "notes": ["The moments are spins alone, and a site's is that within a sphere whose radius is about 0.4 of its atom's shortest bond.", "A label such as Cl1 counts that element's sites, in the structure's order.", "r²SCAN binds monovalent Cu in halides too weakly against divalent Cu and the metal, by 0.3 to 0.5 eV for each Cu atom in our tests against measurement. So it makes the real CuCl, CuBr and CuI unstable, and halides with less Cu too stable."], "caution": "Some of these results are doubtful; see the notes after them.", "structure": {"cell": {"a": 7.699, "b": 7.761, "c": 9.899}, "sites": [["Li", "4c", 0.25, 0.25, 0.25], ["Ag", "4e", 0, 0.25, 0.6385], ["Cu", "4a", 0, 0, 0], ["Cl", "8h", 0, 0.029, 0.2278], ["Cl", "8i", 0.2201, 0.25, -0.0029]], "relaxed_in": "r²SCAN", "starting_structure": "a calculated one from the Alexandria database"}, "values": {"magnetic_order": "antiferromagnetic", "kind_of_order_is_decided_in_this_method": true, "net_moment_μB_per_formula_unit": 0.0, "site_moments_μB": {"Cu": [0.57, -0.57], "Cl1": [0.07, -0.07], "Cl2": [0.06, -0.06]}, "list_of_orders": [{"order": "the ground state's order (spins opposed in none of the Cu–Cu pairs at 3.88 Å and all at 6.27 Å)", "energy_meV_per_magnetic_atom": -6.1}, {"order": "spins opposed in none of the Cu–Cu pairs at 3.88 Å and half at 6.27 Å", "energy_meV_per_magnetic_atom": -4.9}, {"order": "spins opposed in half of the Cu–Cu pairs at 3.88 Å and half at 6.27 Å", "energy_meV_per_magnetic_atom": -1.1}, {"order": "parallel spins", "energy_meV_per_magnetic_atom": 0}, {"order": "spins opposed in all of the Cu–Cu pairs at 3.88 Å and none at 6.27 Å", "energy_meV_per_magnetic_atom": 1.5}]}, "ground_state": {"method": "r²SCAN", "program": "dft", "energy_above_hull_meV_per_atom": 37}, "notes_on_the_results": {"notes": ["By their coarse meshes of k-points, the list's energies can be several meV off.", "Spins are parallel out to 3.88 Å, and opposed in all of the Cu–Cu pairs at 6.27 Å and in all at 7.37 Å. The spins form alternating (001) layers, 4.9 Å apart.", "This is the lowest state found from 11 collinear starts. The list's distances and energies, per Cu, are from rougher runs with fewer k-points, on the structure relaxed from parallel spins. With the full k-points, and relaxed only where that promised a gain, this state lies 6.0 meV per Cu below parallel spins. Relaxing this order promised next to no gain, so its structure is the one to which the parallel start relaxed. The list leaves out further states, from +7.4 up. In the list, the state at 0 is a metal.", "Without a U, the gap in r²SCAN of a compound with moments on an open d shell can be several times too narrow."]}}